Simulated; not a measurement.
{"material": "amorphous Ta₁O₁.₈₂N₀.₄₅ on monolayer WS₂", "family": "amorphous insulators on monolayer channels", "design": {"channel": "WS2", "host": "Ta", "guest": null, "share": 0.2, "nitrogen": 0.2}, "what": "one periodic stack of amorphous Ta₁O₁.₈₂N₀.₄₅ and monolayer WS₂, with two interfaces", "formula": "Ta34W12H8N16O65S24", "method": "A stack is periodic, with one perfect trigonal prismatic sheet of 12 formula units between the two faces of a film of the insulator. The film was melted and quenched alone by the learned potential PET-MAD, with every mass set to 25 u, and four hydrogens on each face, which extra anions balance (two H₂O in an oxide). Restraints kept it within 21 Å, the anions apart, and each hydrogen on an anion near its face. That potential, with D3's dispersion, laid the sheet on the film and set the stack's height. Then r²SCAN+rVV10 relaxed its atoms for up to about eight steps at Γ, and r²SCAN at one other k-point lined up the sheet and the film's middle by the potentials at their atoms. The insulator's edges are medians over 6 cells of the glass alone, which PET-MAD quenched and r²SCAN relaxed. They are from PBE0 with 1/ε∞ of exact exchange, in one snapshot of PET-MAD's zero-point and 300 K vibrations. The sheet is cut from the 2H crystal, as r²SCAN+rVV10 relaxes that. Its edges are the free sheet's in HSE06, each moved as spin–orbit coupling moves r²SCAN's. The code is our DFT code, but for the crystal, the spin–orbit shifts and the glass's ε∞, which are VASP's.", "check_against_measurements": {"summary": "This method failed its check, against 20 barriers for holes by photoemission on MoS₂ and WS₂ of one or more layers. A change of insulator was 1.31 eV off (root mean square), where 0.5 was allowed and predicting no change gives 1.28. The values were 1.0 eV off, and the worst, one each of TiO₂ and ZnO, 2.5 eV. Three changes of channel on silica were 0.95 eV off, against 0.57. Six conduction edges by internal photoemission were from 0.4 eV too low to 1.4 eV too high. These figures are from before hydrogen was tethered to the anions in the melt. The channel's gap, which the barrier for electrons subtracts, is unchecked, as are the density, the permittivity and the bonds.", "properties": {}}, "caveats": ["The barriers rest on the dipoles of the film's faces, which the potential and the assumed amount of hydrogen set, and the standard errors leave that out. The potential feels no long-range field, and nothing keeps a film unpolarised. So a stack's barriers are for the film's middle, between faces whose own can differ by 2 eV. An insulator that is grown on a sheet may meet it quite differently, and its screening of the sheet's gap isn't included.", "A stack has a gap if r²SCAN gives it over 0.3 eV at its one k-point. The others are averaged in, and the mean is unsound if they are the majority.", "By our own rule, a cell is partly crystallised if its cations' strongest Bragg peak is over half a perfect crystal's. Glassy ones have 0.15 to 0.4 of it, and some lie between.", "The hybrid's gaps of these glasses can miss those of real films by about 2 eV either way. Silica's is 9.9 eV against a measured 8.9 (Afanas'ev and Stesmans, 2000).", "The quick quench leaves defects in some films, such as molecules of water, or silicon with under four anions."], "this_stack": {"electron_barrier_ev": 0.088, "hole_barrier_ev": 2.0, "r2scan_gap_at_one_k_point_ev": 1.962}, "mean_of_all_stacks": {"electron_barrier_ev": 0.338, "hole_barrier_ev": 1.748, "percent_with_a_gap": 100.0}, "partly_crystallised": false, "strongest_bragg_peak_of_the_cations": 0.308, "closest_pair_across_without_hydrogen": {"atoms": "S–O", "angstrom": 2.9}, "hydrogens_on_no_anion": 0, "oxygens_with_two_or_more_hydrogens": 1, "quench_ps": 14.4, "structure_from_learned_potential": {"lattice_angstrom": [[10.97, 0.0, 0.0], [-5.485, 9.5, 0.0], [0.0, 0.0, 26.191]], "sites_fractional": [["W", 0.1697, 0.6779, 0.0598], ["S", 0.8365, 0.3446, 0.0011], ["S", 0.8358, 0.3447, 0.1192], ["W", 0.3357, 0.0107, 0.0595], ["S", 0.0028, 0.6774, 0.0003], ["S", 0.0029, 0.6778, 0.1192], ["W", 0.1693, 0.1774, 0.0598], ["S", 0.8367, 0.8451, 0.9999], ["S", 0.8359, 0.8442, 0.1193], ["W", 0.336, 0.5108, 0.0596], ["S", 0.0027, 0.1777, 0.0002], ["S", 0.0028, 0.1776, 0.1196], ["W", 0.5029, 0.8445, 0.0597], ["S", 0.1688, 0.5106, 0.0006], ["S", 0.17, 0.5117, 0.1194], ["W", 0.5024, 0.3438, 0.0594], ["S", 0.1694, 0.0111, 1.0], ["S", 0.1698, 0.0112, 0.1194], ["W", 0.6698, 0.6787, 0.0592], ["S", 0.336, 0.3444, 1.0], ["S", 0.3368, 0.3449, 0.1192], ["W", 0.8362, 0.0111, 0.0598], ["S", 0.5026, 0.6776, 0.0002], ["S", 0.5026, 0.6776, 0.1191], ["W", 0.6686, 0.1771, 0.06], ["S", 0.3363, 0.8442, 0.0002], ["S", 0.3364, 0.8447, 0.1193], ["W", 0.8359, 0.5116, 0.0599], ["S", 0.5031, 0.1775, 0.9998], ["S", 0.5018, 0.1773, 0.1189], ["W", 0.0029, 0.8447, 0.0597], ["S", 0.6696, 0.5108, 0.9998], ["S", 0.6685, 0.5124, 0.1182], ["W", 0.0032, 0.3439, 0.0601], ["S", 0.6693, 0.0112, 0.0002], ["S", 0.669, 0.0112, 0.1195], ["Ta", 0.173, 0.5182, 0.5908], ["N", 0.6241, 0.1647, 0.7937], ["O", 0.0406, 0.2494, 0.2954], ["Ta", 0.3066, 0.4044, 0.4312], ["Ta", 0.8928, 0.0564, 0.4437], ["O", 0.1284, 0.8817, 0.6679], ["Ta", 0.5454, 0.2735, 0.6246], ["O", 0.9696, 0.9384, 0.2922], ["O", 0.0835, 0.3322, 0.7552], ["O", 0.9835, 0.0155, 0.6128], ["N", 0.5391, 0.8158, 0.7635], ["Ta", 0.167, 0.045, 0.6298], ["O", 0.222, 0.1554, 0.3205], ["O", 0.7344, 0.8871, 0.4701], ["N", 0.1983, 0.4193, 0.6469], ["O", 0.581, 0.2004, 0.5651], ["Ta", 0.461, 0.6075, 0.7821], ["O", 0.7191, 0.9932, 0.2849], ["Ta", 0.1951, 0.0952, 0.5111], ["O", 0.1945, 0.539, 0.2898], ["N", 0.5904, 0.0084, 0.3863], ["O", 0.3066, 0.2682, 0.4755], ["O", 0.7464, 0.5014, 0.8146], ["O", 0.2047, 0.7033, 0.5723], ["Ta", 0.0706, 0.492, 0.7814], ["O", 0.289, 0.8182, 0.3868], ["N", 0.5505, 0.0193, 0.7092], ["Ta", 0.2061, 0.3323, 0.7054], ["N", 0.866, 0.3768, 0.7485], ["Ta", 0.7637, 0.3417, 0.8239], ["N", 0.8477, 0.6572, 0.2407], ["O", 0.991, 0.4849, 0.6184], ["Ta", 0.8916, 0.4729, 0.6794], ["N", 0.5592, 0.4235, 0.2927], ["O", 0.9639, 0.4151, 0.842], ["O", 0.7079, 0.2938, 0.8924], ["Ta", 0.0077, 0.4069, 0.3131], ["O", 0.8773, 0.4036, 0.2695], ["O", 0.6786, 0.5486, 0.4182], ["O", 0.3371, 0.6693, 0.9042], ["O", 0.2343, 0.9779, 0.467], ["N", 0.3838, 0.8655, 0.4894], ["O", 0.828, 0.1435, 0.6636], ["O", 0.0486, 0.5676, 0.3564], ["O", 0.5075, 0.6635, 0.6648], ["Ta", 0.4222, 0.2343, 0.3325], ["Ta", 0.7215, 0.1971, 0.5209], ["O", 0.5842, 0.9219, 0.6192], ["O", 0.2919, 0.9021, 0.7619], ["O", 0.25, 0.1895, 0.5745], ["O", 0.165, 0.1492, 0.6882], ["Ta", 0.796, 0.99, 0.6163], ["Ta", 0.7149, 0.2195, 0.3982], ["O", 0.3781, 0.435, 0.7408], ["O", 0.7882, 0.0954, 0.5579], ["O", 0.0137, 0.0555, 0.498], ["Ta", 0.6199, 0.8803, 0.3423], ["Ta", 0.4085, 0.9719, 0.4273], ["O", 0.0116, 0.7981, 0.3764], ["O", 0.3041, 0.7747, 0.6761], ["Ta", 0.7615, 0.8824, 0.7547], ["O", 0.3763, 0.1319, 0.6483], ["Ta", 0.7312, 0.4559, 0.2575], ["N", 0.15, 0.7941, 0.283], ["O", 0.8094, 0.5942, 0.3381], ["O", 0.66, 0.3551, 0.2025], ["O", 0.1469, 0.4354, 0.4272], ["O", 0.6603, 0.6583, 0.7596], ["O", 0.8451, 0.4286, 0.4263], ["O", 0.844, 0.9881, 0.3733], ["O", 0.7592, 0.8896, 0.6856], ["O", 0.4833, 0.5859, 0.8469], ["N", 0.4093, 0.4061, 0.3721], ["Ta", 0.6017, 0.5549, 0.349], ["O", 0.5911, 0.1611, 0.4631], ["Ta", 0.4819, 0.9659, 0.7855], ["O", 0.1034, 0.4214, 0.5291], ["O", 0.546, 0.4451, 0.6154], ["O", 0.3832, 0.1112, 0.388], ["Ta", 0.9738, 0.7703, 0.3017], ["Ta", 0.1518, 0.7697, 0.7169], ["O", 0.6373, 0.7107, 0.2992], ["Ta", 0.4959, 0.8354, 0.6791], ["Ta", 0.8485, 0.6652, 0.7683], ["N", 0.8972, 0.6428, 0.6988], ["N", 0.6976, 0.3131, 0.6681], ["Ta", 0.5472, 0.6184, 0.5983], ["Ta", 0.2336, 0.7149, 0.3232], ["O", 0.4399, 0.1351, 0.2765], ["Ta", 0.6597, 0.687, 0.4642], ["N", 0.8513, 0.2005, 0.4588], ["O", 0.0957, 0.5683, 0.7088], ["O", 0.4437, 0.5695, 0.4576], ["O", 0.0398, 0.669, 0.7841], ["Ta", 0.0061, 0.4455, 0.47], ["O", 0.3786, 0.5929, 0.5725], ["Ta", 0.2044, 0.8041, 0.5143], ["O", 0.8624, 0.7355, 0.4654], ["O", 0.4367, 0.7924, 0.3144], ["O", 0.7149, 0.7963, 0.593], ["Ta", 0.7361, 0.1725, 0.7217], ["O", 0.2685, 0.5888, 0.7913], ["O", 0.6181, 0.606, 0.5273], ["O", 0.8765, 0.2654, 0.3592], ["N", 0.0601, 0.644, 0.4684], ["O", 0.6085, 0.7278, 0.3869], ["N", 0.9157, 0.8582, 0.7774], ["O", 0.08, 0.1661, 0.4043], ["O", 0.4458, 0.9023, 0.8528], ["Ta", 0.9034, 0.6355, 0.4169], ["O", 0.807, 0.0721, 0.7647], ["Ta", 0.0372, 0.1071, 0.3337], ["O", 0.849, 0.3828, 0.5248], ["O", 0.627, 0.2896, 0.3583], ["O", 0.1719, 0.9376, 0.56], ["H", 0.6391, 0.6929, 0.2632], ["H", 0.4871, 0.172, 0.2443], ["H", 0.882, 0.6924, 0.2047], ["H", 0.765, 0.9698, 0.2586], ["H", 0.7556, 0.3146, 0.925], ["H", 0.2398, 0.6104, 0.8949], ["H", 0.3879, 0.6276, 0.8869], ["H", 0.4036, 0.8178, 0.8756]]}, "structure_after_r2scan": {"lattice_angstrom": [[10.97, 0.0, 0.0], [-5.485, 9.5, 0.0], [0.0, 0.0, 26.191]], "sites_fractional": [["W", 0.1732, 0.6615, 0.0679], ["S", 0.8393, 0.3281, 0.0084], ["S", 0.8399, 0.3283, 0.1278], ["W", 0.3389, 0.9944, 0.0677], ["S", 0.0063, 0.6617, 0.008], ["S", 0.0068, 0.6617, 0.1276], ["W", 0.1729, 0.1616, 0.0681], ["S", 0.8397, 0.8289, 0.008], ["S", 0.8392, 0.8282, 0.1279], ["W", 0.3398, 0.495, 0.068], ["S", 0.0062, 0.1615, 0.0081], ["S", 0.0064, 0.162, 0.1281], ["W", 0.506, 0.828, 0.068], ["S", 0.173, 0.4946, 0.0081], ["S", 0.173, 0.4949, 0.128], ["W", 0.5062, 0.3282, 0.0679], ["S", 0.1724, 0.995, 0.0079], ["S", 0.1729, 0.9948, 0.1279], ["W", 0.6729, 0.6618, 0.0677], ["S", 0.3396, 0.3282, 0.0081], ["S", 0.3398, 0.3282, 0.128], ["W", 0.8396, 0.9952, 0.0681], ["S", 0.5063, 0.6617, 0.008], ["S", 0.5065, 0.6616, 0.128], ["W", 0.6723, 0.1613, 0.0682], ["S", 0.3396, 0.8281, 0.0079], ["S", 0.3394, 0.8282, 0.1279], ["W", 0.8392, 0.495, 0.068], ["S", 0.506, 0.1614, 0.0079], ["S", 0.5044, 0.1601, 0.1275], ["W", 0.0062, 0.8285, 0.0679], ["S", 0.6727, 0.4948, 0.0078], ["S", 0.6726, 0.4958, 0.1274], ["W", 0.0065, 0.3282, 0.068], ["S", 0.6728, 0.9949, 0.0082], ["S", 0.6725, 0.9948, 0.1282], ["Ta", 0.1666, 0.5198, 0.5856], ["N", 0.6238, 0.1707, 0.7919], ["O", 0.0596, 0.2564, 0.3007], ["Ta", 0.2923, 0.4074, 0.4262], ["Ta", 0.8851, 0.0613, 0.4421], ["O", 0.1265, 0.8833, 0.6631], ["Ta", 0.5427, 0.2788, 0.6217], ["O", 0.974, 0.9378, 0.289], ["O", 0.0774, 0.337, 0.7487], ["O", 0.9791, 0.0151, 0.6099], ["N", 0.5375, 0.8196, 0.7601], ["Ta", 0.165, 0.0486, 0.6257], ["O", 0.223, 0.1375, 0.3316], ["O", 0.7226, 0.8924, 0.4674], ["N", 0.1924, 0.419, 0.6406], ["O", 0.5819, 0.2105, 0.5622], ["Ta", 0.4566, 0.6078, 0.7759], ["O", 0.7356, 0.0091, 0.2838], ["Ta", 0.1909, 0.1021, 0.5062], ["O", 0.2159, 0.549, 0.3007], ["N", 0.5988, 0.0175, 0.3854], ["O", 0.298, 0.2762, 0.4718], ["O", 0.7455, 0.5085, 0.8126], ["O", 0.1982, 0.708, 0.5686], ["Ta", 0.0671, 0.4977, 0.7763], ["O", 0.2975, 0.847, 0.3829], ["N", 0.5514, 0.0241, 0.7077], ["Ta", 0.2004, 0.3337, 0.7004], ["N", 0.8609, 0.3827, 0.7454], ["Ta", 0.7639, 0.3497, 0.822], ["N", 0.846, 0.6354, 0.2467], ["O", 0.9862, 0.4865, 0.6134], ["Ta", 0.888, 0.478, 0.6751], ["N", 0.5556, 0.4273, 0.2939], ["O", 0.9644, 0.4202, 0.8374], ["O", 0.7146, 0.3077, 0.8907], ["Ta", 0.0254, 0.4148, 0.3212], ["O", 0.912, 0.4148, 0.2713], ["O", 0.6616, 0.5498, 0.4168], ["O", 0.3457, 0.6712, 0.9041], ["O", 0.2465, 0.995, 0.4622], ["N", 0.381, 0.8662, 0.4865], ["O", 0.8305, 0.1484, 0.6613], ["O", 0.0505, 0.5872, 0.3554], ["O", 0.5023, 0.6646, 0.6632], ["Ta", 0.4248, 0.2434, 0.3297], ["Ta", 0.7262, 0.2068, 0.5198], ["O", 0.5823, 0.9275, 0.6167], ["O", 0.2918, 0.9133, 0.7581], ["O", 0.2446, 0.1921, 0.5704], ["O", 0.1611, 0.1507, 0.6839], ["Ta", 0.7939, 0.9929, 0.6136], ["Ta", 0.7037, 0.2271, 0.3925], ["O", 0.373, 0.4351, 0.7347], ["O", 0.7919, 0.1025, 0.5559], ["O", 0.0057, 0.0561, 0.4954], ["Ta", 0.6253, 0.8925, 0.3389], ["Ta", 0.4173, 0.985, 0.4293], ["O", 0.0064, 0.8071, 0.3759], ["O", 0.3063, 0.7803, 0.6744], ["Ta", 0.7576, 0.8858, 0.7521], ["O", 0.3727, 0.1332, 0.6438], ["Ta", 0.7358, 0.4322, 0.2686], ["N", 0.153, 0.7981, 0.2804], ["O", 0.8027, 0.5997, 0.3412], ["O", 0.6625, 0.3262, 0.2151], ["O", 0.1309, 0.4384, 0.4166], ["O", 0.6565, 0.66, 0.7545], ["O", 0.8326, 0.4346, 0.4231], ["O", 0.8438, 0.9874, 0.3714], ["O", 0.7513, 0.8927, 0.6827], ["O", 0.4742, 0.5794, 0.8402], ["N", 0.399, 0.4111, 0.3685], ["Ta", 0.5948, 0.5638, 0.3466], ["O", 0.5944, 0.1625, 0.4636], ["Ta", 0.4817, 0.9732, 0.7826], ["O", 0.1059, 0.4295, 0.5211], ["O", 0.5424, 0.4505, 0.6127], ["O", 0.4595, 0.169, 0.3902], ["Ta", 0.9759, 0.7697, 0.3011], ["Ta", 0.1547, 0.7782, 0.7134], ["O", 0.6442, 0.7208, 0.2963], ["Ta", 0.4985, 0.8396, 0.677], ["Ta", 0.8419, 0.6655, 0.7633], ["N", 0.8884, 0.6447, 0.6933], ["N", 0.694, 0.3137, 0.6653], ["Ta", 0.5406, 0.622, 0.5956], ["Ta", 0.2396, 0.7285, 0.3231], ["O", 0.4212, 0.1382, 0.2725], ["Ta", 0.6435, 0.6915, 0.4608], ["N", 0.8494, 0.2111, 0.4565], ["O", 0.0911, 0.574, 0.7035], ["O", 0.4256, 0.574, 0.4534], ["O", 0.0388, 0.6746, 0.7785], ["Ta", 0.9981, 0.4503, 0.4656], ["O", 0.3734, 0.6036, 0.5707], ["Ta", 0.1995, 0.8078, 0.5111], ["O", 0.8473, 0.7413, 0.4629], ["O", 0.4464, 0.8134, 0.3111], ["O", 0.7106, 0.7987, 0.5908], ["Ta", 0.7372, 0.1782, 0.7184], ["O", 0.2661, 0.5931, 0.7832], ["O", 0.6023, 0.61, 0.524], ["O", 0.874, 0.2677, 0.3604], ["N", 0.0527, 0.6508, 0.4652], ["O", 0.5973, 0.7342, 0.3845], ["N", 0.9109, 0.8585, 0.7729], ["O", 0.0729, 0.1689, 0.4047], ["O", 0.4409, 0.8991, 0.8481], ["Ta", 0.893, 0.6433, 0.4155], ["O", 0.8061, 0.0755, 0.7619], ["Ta", 0.0362, 0.1002, 0.3342], ["O", 0.8519, 0.3945, 0.5221], ["O", 0.6656, 0.2965, 0.3317], ["O", 0.1656, 0.9408, 0.5542], ["H", 0.6717, 0.7128, 0.2619], ["H", 0.485, 0.1748, 0.2433], ["H", 0.8799, 0.6573, 0.2097], ["H", 0.7197, 0.0048, 0.2475], ["H", 0.7525, 0.313, 0.9244], ["H", 0.2456, 0.6102, 0.9005], ["H", 0.3887, 0.6241, 0.8854], ["H", 0.4049, 0.8163, 0.8716]]}, "definitions": "The barrier for holes is the channel's valence edge less the insulator's, and that for electrons is the insulator's conduction edge less the channel's. By our own rule, the glass's valence edge passes over one filled level for every 20 anions, which in oxides usually puts it 0.2 to 0.7 eV under the highest, and with nitrogen can put it further. Its conduction edge passes over up to as many empty levels that are spread over fewer than ten atoms.", "run_times": ["r²SCAN and HSE06 on the channel in our DFT code, 2 runs (3 to 12 atoms): 22 to 28 s each on 16 vCPUs (AMD EPYC, Intel Xeon).", "melt, quench and vibrations of the glass with PET-MAD, 6 runs (98 atoms): 875 to 1,927 s each on 4 vCPUs (AMD EPYC, Intel Xeon).", "r²SCAN relaxation of the glass in our DFT code, 6 runs (98 atoms): 231 to 606 s each on 16 vCPUs (AMD EPYC, Intel Xeon).", "levels of the glass in our DFT code, once with HSE06 and twice with dielectric-dependent PBE0, 6 runs (98 atoms): 158 to 317 s each on 16 vCPUs (AMD EPYC).", "melt and quench of the film with PET-MAD, 16 runs (123 atoms): 1,409 to 2,409 s each on 4 vCPUs (AMD EPYC).", "relaxation of the sheet on the film with PET-MAD and D3, 16 runs (159 atoms): 415 to 736 s each on 4 vCPUs (AMD EPYC).", "r²SCAN+rVV10 relaxation of the stack in our DFT code, 16 runs (159 atoms): 61 to 128 s each on 16 vCPUs (AMD EPYC, Intel Xeon)."]}